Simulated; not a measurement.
{"formula": "Na4Br3Cl", "space_group": "Pm-3m", "property": "relaxed structure and formation energy", "method": {"name": "r²SCAN+rVV10", "program": "dft"}, "notes": ["A learned potential took the relaxation's first steps, and DFT finished it. No distortion of lower symmetry was looked for, except any that an order of spins or orbitals brings, so the crystal may be unstable against one.", "The hull is built from a list of measured and predicted phases of these elements, in the same method. Most of those were relaxed by a learned potential and then loosely by DFT, which in a few left the potential's cell as it was.", "A label such as Na1 counts that element's sites, in the structure's order.", "The formation energy is relative to bcc Na, solid Br₂ and Cl₂ molecules.", "The gap of a halide in r²SCAN+rVV10 is typically 25 to 35% too narrow, by our tests."], "structure": {"cell": {"a": 5.823}, "sites": [["Na", "1a", 0, 0, 0], ["Na", "3c", 0, 0.5, 0.5], ["Br", "3d", 0.5, 0, 0], ["Cl", "1b", 0.5, 0.5, 0.5]], "relaxed_in": "r²SCAN+rVV10", "before_relaxation": {"source": "a calculated one from the Alexandria database", "space_group": "Pm-3m", "cell": {"a": 5.951}, "sites": [["Na", "1a", 0, 0, 0], ["Na", "3c", 0, 0.5, 0.5], ["Br", "3d", 0.5, 0, 0], ["Cl", "1b", 0.5, 0.5, 0.5]]}}, "values": {"formation_energy_eV_per_atom": -1.878, "energy_above_hull_meV_per_atom": 9, "cohesive_energy_eV_per_atom": 3.16, "band_gap_eV": 5.19, "gap_is_direct": true, "least_direct_gap_eV": 5.19, "density_g_per_cm3": 3.09, "volume_Å3_per_atom": 24.69, "magnetic_order": "none", "dimensions_of_bonding": 3, "is_polar": false, "nearest_neighbours_Å": {"Na–Br": 2.91, "Na–Cl": 2.91}, "neighbours": {"Na1": "6 Br at 2.91 Å [NaBr₆ octahedron]", "Na2": "4 Br at 2.91 Å and 2 Cl at 2.91 Å [NaBr₄Cl₂ octahedron]", "Br": "6 Na at 2.91 Å", "Cl": "6 Na at 2.91 Å"}, "lowest_mixture_of_other_formulas": [{"formula": "NaBr", "space_group": "Fm-3m", "share_of_atoms": 0.75, "formation_energy_eV_per_atom": -1.8, "structure_is_from": "the Materials Project"}, {"formula": "NaCl", "space_group": "Fm-3m", "share_of_atoms": 0.25, "formation_energy_eV_per_atom": -2.147, "structure_is_from": "the Materials Project"}], "energy_above_that_mixture_meV_per_atom": 9}, "notes_on_the_results": {"notes": ["Through its 6 Br, Na1 shares edges with 12 Na, and corners with 6 Na (Na–Br–Na 180°). Through its 4 Br and 2 Cl, Na2 shares edges with 12 Na, and corners with 6 Na (Na–Cl/Br–Na 180°).", "Another structure of this formula, one from Alexandria in space group P2/c, lies 4 meV per atom below the crystal, which counts as a tie, and has nearly the same volume.", "No moments survive from a start with parallel spins.", "The band gap is direct, at Γ."], "on_the_method": {"known_error": "On compounds with a large volume per atom in our tests, it missed measured formation enthalpies by 0.06 eV per atom and volumes by 1.7% on average. Its competing phases and elements may have used any of our builds. Put on one zero, their energies agreed within 0.13 meV per atom in nine of ten, but about one magnetic run in fifty ended in another state."}}, "run_times": {"relaxation_and_ground_state": ["The learned potential PET-MAD, first guess at the structure, which DFT may not use (8 atoms): 15 s on 4 vCPUs (AMD EPYC).", "r²SCAN+rVV10 single point, 2 runs (8 atoms): 9 s (256 k-points) and 10 s (54 k-points, spin-polarised) on 4 vCPUs (Intel Xeon).", "r²SCAN+rVV10 relaxation (8 atoms, 54 k-points, 4 steps): 14 s on 4 vCPUs (Intel Xeon).", "r²SCAN+rVV10 single point with band energies, 2 runs (8 atoms, 54 k-points): 6 s (bands at 2 k-points) and 10 s (bands at 19 k-points) on 4 vCPUs (Intel Xeon).", "Together these used 4.3 vCPU-minutes."]}}